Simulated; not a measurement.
{"formula": "Ba2Sr3InAl5", "space_group": "P-6m2", "property": "surface energy and work function", "of": {"face": "(1 0 -1 0)", "terminations": ["2 Ba, with 2 Al at 0.82 Å beneath it as cut", "Sr2InAl, with SrAl2 at 1.73 Å beneath it as cut"]}, "method": {"name": "r²SCAN on a slab", "program": "dft", "known_error": "In our r²SCAN tests, work functions were 0.2 eV too low on average and up to 0.7 (37 faces of 16 crystals), and five elements' mean surface energies within 21% of measurement; compounds' are untested."}, "notes": ["The surface stress is rough: in our test on one face of a metal, it went from 0.8 to 1.9 N/m with the mesh and the thickness.", "The cut breaks 9.2 Ba–Sr (3.73 to 4.07 Å), 9.2 Sr–Al (3.43 to 3.51 Å), 6.1 Ba–Al (3.67 to 3.71 Å), 6.1 Ba–In (4.07 Å), 3.1 Al–Al (2.84 Å) and 1.5 Sr–In (3.43 Å) bonds per nm², for the two new faces together.", "The slab's two sides differ, so its energy and stress are their means, and any pair of numbers is in the order of the terminations.", "The slab is bare and stoichiometric. A learned potential (PET-OMat) chose its cut and starting positions, from which r²SCAN relaxed it, with its middle held. A reconstruction may have been missed, and no other thickness was tried."], "structure": {"cell": {"a": 5.942, "c": 11.029}, "sites": [["Ba", "2g", 0, 0, 0.1979], ["Sr", "1c", "1/3", "2/3", 0], ["Sr", "2i", "2/3", "1/3", 0.3305], ["In", "1e", "2/3", "1/3", 0], ["Al", "2h", "1/3", "2/3", 0.3151], ["Al", "3k", 0.1593, 0.8407, 0.5]], "relaxed_in": "r²SCAN", "starting_structure": "a calculated one from the Open Quantum Materials Database", "slab": {"atoms": 22, "thickness_A": 10.3, "surface_cell": {"a": 5.94, "b": 11.03, "gamma": 90.0}}}, "values": {"mean_surface_energy_J_per_m2": 0.68, "work_function_eV": [2.25, 2.99], "mean_tensile_surface_stress_averaged_over_directions_N_per_m": 0.5, "outer_atoms_move_out_from_slab_middle_A": [{"Ba": 0.13}, {"Sr": 0.11, "In": -0.39, "Al": -0.2}]}, "ground_state": {"method": "r²SCAN", "program": "dft", "energy_above_hull_meV_per_atom": 0, "magnetic_order": "none"}, "notes_on_the_results": {"notes": ["Another cut of this face gives 0.72 J/m², as the mean of its two sides."]}, "run_times": {"this_property": ["The learned potential PET-OMat, first guess at the structure, which DFT may not use (11 atoms): 9 s on 4 vCPUs (AMD EPYC).", "The learned potential PET-OMat, screening and relaxations of candidate slabs, 3 runs (at most 112 atoms): from 69 s (1 face) to 3.5 min (12 faces) on 16 vCPUs, summing to 5.9 min.", "r²SCAN relaxation in a fixed cell, 7 runs (cell with vacuum): from 17 s (11 atoms, 49 k-points, 4 steps) to 3.3 min (33 atoms, 21 k-points, 5 steps) on 16 vCPUs, summing to 9.7 min.", "r²SCAN single point, 2 runs (11 atoms): 36 s (100 k-points, cell with vacuum) and 48 s (600 k-points) on 4 vCPUs (Intel Xeon).", "r²SCAN single point, 10 runs: from 45 s (22 atoms, 50 k-points, cell with vacuum) to 2.3 min (33 atoms, 50 k-points, cell with vacuum) on 16 vCPUs (Intel Xeon), summing to 14 min.", "Together these used 8.0 vCPU-hours.", "These runs were for 7 cuts of its faces together."]}}